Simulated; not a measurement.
{"material": "amorphous SiO₂/largely crystalline HfO₂ with an oxide layer of 50% Na and 50% Nb", "family": "dipole layers between amorphous silica and largely crystalline hafnia", "design": {"dopant": "Na", "codopant": "Nb", "share": 50}, "added_cations_1e14_per_cm2": {"Na": 3.63, "Nb": 3.63}, "method": "Learned potentials made this structure. NEP89 quenched the two films, and PET-MAD relaxed them, and then, with every mass set to 25 u, melted the middle of the stack at 5000 K, held it at 3200 K for 4.5 ps, cooled it to 1400 K in 9 ps and then to 100 K, and relaxed it. r²SCAN at 500 eV (PAW, Γ point, dipole correction) then relaxed it for up to 12 steps, towards 0.12 eV/Å. Atoms tagged 0 stayed where the potentials put them, and those tagged 2 moved as one body. The undoped stacks' and crystalline oxides' values were calculated beforehand in the DFT code, with the same PAW files. A threshold shift is the vacuum step of a blank, which is the same stack with a layer of HfO₂, less this stack's.", "check_against_measurements": "This method missed its check: for six elements, differences between mean shifts were 0.32 V off, where 0.25 was allowed and predicting no change gives 0.44. That supports a large change's direction, and not its size. The other quantities are unchecked. No measured shift was compared for Na. No measured shift was compared for Nb.", "limits": "There is no silicon channel, gate metal or fixed charge, and the layer was put at the interface by hand. The potentials have no explicit long-range electrostatics. PET-MAD's energies favour large dipoles more than r²SCAN's do, so it probably exaggerates differences between layers. The slab's free faces can set its gap. The melt's height is fixed by an assumed volume for each oxide, which the added thickness mostly repeats.", "note": "This is one small glass. Its step scatters from glass to glass by 0.6 to 1.2 V, depending on the layer, so only the mean of many is a prediction. A state's shares are as the DFT code divides it among the atoms, and another division would give other shares.", "zero_of_the_shifts": "The blank only adds HfO₂ to HfO₂, which should shift nothing, yet its vacuum step lies 0.26 ± 0.05 V from that of the stack with no layer, for an unknown cause. So the zero of these shifts is unsure by about that much, and those from the blank were mostly more negative than the measured ones.", "threshold_shift_of_all_cells_V": {"mean": -1.181, "standard_error": 0.086, "cells": 126, "mean_from_the_stack_with_no_layer": -0.92}, "r2SCAN": {"vacuum_step_hafnia_less_silica_eV": 0.194, "slab_gap_eV": 2.889, "highest_filled_state_shares": {"O": 0.95, "Si": 0.0, "Hf": 0.04, "Na": 0.0, "Nb": 0.0}, "lowest_empty_state_shares": {"O": 0.32, "Si": 0.02, "Hf": 0.01, "Na": 0.01, "Nb": 0.65}, "threshold_shift_V": -2.122, "largest_force_left_eV_per_angstrom": 1.239, "dopants": {"Na": {"effective_coordination_number": 4.62, "oxygen_bond_angstrom": 2.406, "share_of_its_oxygens_on_Si": 0.5, "share_of_its_oxygens_on_Hf": 0.45}, "Nb": {"effective_coordination_number": 4.6, "oxygen_bond_angstrom": 1.905, "share_of_its_oxygens_on_Si": 0.28, "share_of_its_oxygens_on_Hf": 0.5}}, "Si_O_Si_bridges": 45, "oxygens_on_one_Si": 6, "O_O_bonds": 0}, "structure_from_the_learned_potentials": {"cell_angstrom": [10.5, 10.5, 29.0], "elements": "O O O O Si O O Si Si Si O O Si O O O O Si Si O O O O O Si Si O Si O O O O O Si Si Si O Si Si Si Si O O O O O O Si O O O O O O O O O O Si Si Si O O Si O O Si O O O Si O O O O O Hf O O Hf O O O O Hf O O O O O O O Hf O Hf O Hf O O Hf O O Hf Hf Hf Hf O Hf Hf O O Hf O O Hf O O O O O O Hf Hf O Hf O O O O O Hf Hf Hf O O Hf O Hf O O Hf O O O Na Na Nb Nb O O O Nb O Na O O O O Nb Na O O O O", "tags": "10110100000110001001000101100101011111111000110110010101111011101001000121111222212212211111221112221112111221121212212121112112121222221221122211111111111111111111", "positions_angstrom": [[2.474, 6.714, 10.393], [8.428, 9.501, 7.44], [1.243, 2.602, 9.648], [5.708, 2.331, 17.982], [6.46, 1.243, 5.964], [7.109, 6.578, 11.752], [7.334, 5.438, 5.681], [0.918, 10.482, 6.478], [5.293, 10.36, 8.208], [8.407, 6.592, 6.139], [3.147, 2.494, 6.047], [9.915, 1.91, 11.281], [6.467, 7.873, 11.0], [2.041, 4.934, 6.017], [6.105, 4.55, 7.93], [6.341, 0.931, 7.556], [5.197, 10.406, 9.804], [0.314, 2.493, 8.291], [7.405, 8.448, 8.136], [1.815, 10.134, 10.084], [0.814, 1.424, 7.2], [8.409, 8.034, 5.309], [5.873, 8.886, 7.747], [4.583, 5.134, 10.158], [0.693, 5.272, 6.885], [5.195, 10.365, 11.427], [5.506, 1.376, 11.975], [3.574, 0.929, 6.092], [9.287, 2.164, 8.684], [5.359, 2.776, 9.729], [3.861, 0.274, 7.568], [3.727, 9.993, 11.968], [2.281, 0.068, 5.58], [0.562, 9.523, 9.267], [3.741, 5.957, 14.118], [10.451, 5.201, 12.014], [7.059, 5.244, 14.046], [1.038, 6.602, 9.658], [9.053, 1.327, 10.05], [7.396, 5.099, 12.486], [2.154, 10.248, 11.69], [7.872, 6.982, 7.631], [10.147, 10.115, 5.529], [5.003, 0.852, 5.294], [6.312, 9.246, 11.9], [0.257, 8.025, 9.789], [0.218, 3.897, 7.55], [6.298, 2.438, 11.015], [2.351, 6.79, 14.313], [9.927, 5.966, 6.114], [1.153, 6.205, 8.112], [4.954, 7.592, 10.515], [7.592, 0.254, 5.303], [4.924, 6.795, 14.953], [3.555, 4.084, 8.057], [7.527, 1.497, 10.478], [5.977, 4.372, 16.486], [6.632, 3.823, 11.784], [0.922, 2.48, 11.262], [6.264, 4.364, 6.299], [3.958, 6.381, 10.937], [9.697, 10.329, 9.77], [0.088, 5.566, 10.434], [4.898, 4.13, 8.971], [0.96, 3.875, 12.129], [6.743, 2.852, 5.849], [3.355, 4.049, 6.432], [1.899, 1.386, 12.001], [0.94, 9.397, 7.682], [4.732, 4.597, 5.743], [8.635, 9.6, 5.831], [7.457, 8.321, 9.773], [4.537, 9.496, 21.891], [8.354, 7.683, 20.044], [8.929, 0.804, 16.34], [8.419, 0.739, 19.978], [9.735, 4.184, 18.605], [7.306, 0.75, 23.65], [2.008, 9.495, 21.685], [0.766, 2.497, 23.273], [7.306, 7.752, 23.662], [5.849, 6.448, 17.804], [7.306, 4.245, 23.657], [4.863, 4.251, 23.699], [4.534, 0.728, 18.362], [4.862, 7.745, 23.702], [4.541, 2.499, 21.886], [8.493, 5.818, 18.151], [8.748, 9.336, 18.162], [0.666, 4.259, 19.996], [3.18, 4.304, 19.982], [3.482, 4.517, 14.698], [6.011, 2.497, 23.279], [9.784, 9.496, 21.894], [4.576, 4.19, 18.109], [3.876, 0.767, 16.283], [7.001, 2.472, 19.598], [4.864, 0.749, 23.702], [7.257, 6.005, 21.702], [6.01, 9.496, 23.283], [1.282, 9.183, 12.491], [3.083, 7.749, 20.009], [9.658, 0.838, 18.302], [0.761, 5.997, 23.275], [1.844, 2.528, 19.565], [1.708, 9.519, 19.506], [3.187, 0.74, 19.947], [3.423, 7.747, 22.17], [6.005, 5.998, 23.283], [0.795, 10.199, 17.526], [0.414, 2.559, 18.056], [8.67, 7.749, 22.184], [5.822, 7.76, 19.958], [7.256, 9.498, 21.698], [7.074, 6.081, 19.601], [4.54, 5.999, 21.883], [10.118, 4.251, 23.704], [0.15, 7.506, 15.865], [2.059, 7.75, 23.649], [0.624, 7.85, 19.12], [9.786, 6.0, 21.89], [1.832, 5.973, 19.478], [7.168, 9.436, 19.556], [3.225, 2.624, 18.077], [3.426, 4.248, 22.167], [8.832, 1.671, 13.744], [5.947, 0.698, 19.868], [2.013, 2.5, 21.685], [0.63, 0.718, 19.822], [2.059, 4.244, 23.642], [4.492, 7.809, 18.469], [3.428, 0.747, 22.168], [8.674, 4.249, 22.182], [10.119, 0.748, 23.702], [9.788, 2.501, 21.89], [0.764, 9.495, 23.274], [0.477, 5.666, 17.877], [8.676, 0.748, 22.179], [2.059, 0.745, 23.638], [8.368, 4.251, 20.128], [9.581, 7.478, 17.655], [2.01, 6.004, 21.689], [10.117, 7.745, 23.706], [7.261, 2.503, 21.696], [7.144, 2.405, 16.105], [1.829, 5.376, 16.133], [9.799, 0.626, 14.741], [6.482, 6.041, 15.772], [0.163, 6.541, 12.912], [5.893, 4.317, 19.593], [2.217, 9.161, 15.018], [0.841, 7.946, 14.196], [9.817, 9.326, 14.098], [3.014, 2.484, 14.052], [5.688, 9.472, 18.05], [7.895, 7.151, 16.123], [8.409, 2.597, 18.154], [4.063, 6.086, 12.508], [2.211, 10.49, 16.235], [9.461, 8.74, 11.783], [1.163, 1.212, 15.131], [3.125, 9.432, 17.975], [8.947, 4.718, 12.272], [3.296, 5.988, 17.998]]}, "structure_after_r2SCAN": {"cell_angstrom": [10.5, 10.5, 29.0], "elements": "O O O O Si O O Si Si Si O O Si O O O O Si Si O O O O O Si Si O Si O O O O O Si Si Si O Si Si Si Si O O O O O O Si O O O O O O O O O O Si Si Si O O Si O O Si O O O Si O O O O O Hf O O Hf O O O O Hf O O O O O O O Hf O Hf O Hf O O Hf O O Hf Hf Hf Hf O Hf Hf O O Hf O O Hf O O O O O O Hf Hf O Hf O O O O O Hf Hf Hf O O Hf O Hf O O Hf O O O Na Na Nb Nb O O O Nb O Na O O O O Nb Na O O O O", "tags": "10110100000110001001000101100101011111111000110110010101111011101001000121111222212212211111221112221112111221121212212121112112121222221221122211111111111111111111", "positions_angstrom": [[2.412, 6.695, 10.418], [8.428, 9.501, 7.44], [1.244, 2.637, 9.63], [5.151, 2.554, 17.351], [6.46, 1.243, 5.964], [7.113, 6.56, 11.679], [7.334, 5.438, 5.681], [0.918, 10.482, 6.478], [5.293, 10.36, 8.208], [8.407, 6.592, 6.139], [3.147, 2.494, 6.047], [9.96, 1.837, 11.28], [6.392, 7.86, 11.033], [2.041, 4.934, 6.017], [6.105, 4.55, 7.93], [6.341, 0.931, 7.556], [5.192, 10.379, 9.799], [0.314, 2.493, 8.291], [7.405, 8.448, 8.136], [1.827, 10.209, 9.978], [0.814, 1.424, 7.2], [8.409, 8.034, 5.309], [5.873, 8.886, 7.747], [4.576, 5.17, 10.111], [0.693, 5.272, 6.885], [5.161, 10.357, 11.427], [5.448, 1.371, 11.946], [3.574, 0.929, 6.092], [9.287, 2.164, 8.684], [5.348, 2.777, 9.728], [3.861, 0.274, 7.568], [3.684, 9.958, 11.927], [2.281, 0.068, 5.58], [0.553, 9.535, 9.258], [3.509, 6.026, 14.145], [10.37, 5.173, 11.904], [7.187, 5.351, 13.984], [1.006, 6.598, 9.646], [9.042, 1.318, 10.048], [7.389, 5.093, 12.427], [2.136, 10.289, 11.595], [7.872, 6.982, 7.631], [10.147, 10.115, 5.529], [5.003, 0.852, 5.294], [6.294, 9.257, 11.897], [0.239, 8.027, 9.751], [0.218, 3.897, 7.55], [6.28, 2.435, 11.033], [2.145, 6.9, 14.142], [9.927, 5.966, 6.114], [1.153, 6.205, 8.112], [4.833, 7.55, 10.757], [7.592, 0.254, 5.303], [4.833, 6.917, 14.577], [3.555, 4.084, 8.057], [7.517, 1.532, 10.45], [5.74, 4.578, 16.039], [6.53, 3.843, 11.795], [0.939, 2.482, 11.235], [6.264, 4.364, 6.299], [3.856, 6.272, 11.017], [9.664, 10.314, 9.733], [0.029, 5.528, 10.33], [4.898, 4.13, 8.971], [0.931, 3.89, 12.088], [6.743, 2.852, 5.849], [3.355, 4.049, 6.432], [1.974, 1.43, 11.925], [0.94, 9.397, 7.682], [4.732, 4.597, 5.743], [8.635, 9.6, 5.831], [7.374, 8.3, 9.772], [3.958, 9.777, 21.323], [7.849, 7.823, 19.296], [8.454, 0.975, 15.8], [7.822, 1.053, 19.454], [9.146, 4.438, 18.057], [6.727, 1.031, 23.082], [1.429, 9.775, 21.116], [0.187, 2.777, 22.705], [6.726, 8.033, 23.094], [5.259, 6.71, 17.253], [6.726, 4.526, 23.089], [4.283, 4.531, 23.131], [3.972, 1.009, 17.811], [4.283, 8.025, 23.134], [3.962, 2.779, 21.318], [7.756, 5.953, 17.396], [8.213, 9.705, 17.725], [0.054, 4.523, 19.461], [2.55, 4.581, 19.448], [3.24, 4.742, 15.15], [5.432, 2.778, 22.711], [9.205, 9.777, 21.326], [4.051, 4.461, 17.247], [3.304, 1.104, 15.707], [6.392, 2.768, 19.011], [4.285, 1.03, 23.134], [6.678, 6.286, 21.133], [5.43, 9.777, 22.714], [1.14, 9.243, 12.252], [2.549, 8.05, 19.473], [9.107, 1.128, 17.809], [0.181, 6.278, 22.707], [1.303, 2.864, 19.001], [1.158, 9.849, 18.982], [2.622, 1.057, 19.386], [2.844, 8.027, 21.602], [5.426, 6.278, 22.714], [0.279, 10.506, 17.034], [-0.137, 2.878, 17.476], [8.091, 8.029, 21.616], [5.286, 8.029, 19.39], [6.676, 9.779, 21.129], [6.435, 6.281, 19.029], [3.961, 6.28, 21.314], [9.539, 4.531, 23.136], [-0.18, 7.78, 15.545], [1.48, 8.031, 23.08], [0.097, 8.18, 18.696], [9.207, 6.281, 21.321], [1.272, 6.255, 18.984], [6.577, 9.745, 18.989], [2.663, 2.931, 17.478], [2.847, 4.529, 21.599], [8.188, 1.692, 13.214], [5.362, 0.982, 19.306], [1.433, 2.78, 21.116], [0.05, 1.034, 19.304], [1.48, 4.524, 23.074], [3.903, 8.098, 17.932], [2.848, 1.028, 21.6], [8.094, 4.53, 21.614], [9.54, 1.029, 23.134], [9.209, 2.781, 21.322], [0.185, 9.775, 22.706], [-0.203, 6.024, 17.471], [8.097, 1.029, 21.611], [1.48, 1.026, 23.07], [7.757, 4.549, 19.548], [8.976, 7.764, 17.351], [1.43, 6.284, 21.121], [9.538, 8.026, 23.138], [6.682, 2.783, 21.128], [6.732, 2.585, 15.516], [1.173, 5.621, 15.8], [9.228, 0.698, 14.183], [6.377, 6.29, 15.565], [-0.01, 6.535, 12.756], [5.265, 4.572, 18.908], [1.904, 9.328, 14.697], [0.582, 8.089, 13.936], [9.484, 9.38, 13.613], [2.812, 2.762, 14.058], [5.14, 9.751, 17.491], [7.589, 7.67, 15.766], [7.838, 2.833, 17.599], [3.782, 5.657, 12.517], [1.66, 10.79, 15.73], [9.248, 8.571, 11.476], [0.571, 1.357, 14.526], [2.599, 9.745, 17.45], [8.894, 4.597, 12.109], [2.712, 6.308, 17.493]]}, "run_times": ["melt and quench of 2 cells with the learned potential PET-MAD, 64 runs (164 atoms): 2,143 to 8,063 s each on 4 vCPUs (AMD EPYC, Intel Xeon).", "r²SCAN relaxation, 127 runs (164 atoms): 98 to 1,112 s each on 16 vCPUs (AMD EPYC, Intel Xeon).", "HSE06 single point, 3 runs (164 atoms): 463 to 929 s each on 16 vCPUs (AMD EPYC, Intel Xeon)."]}